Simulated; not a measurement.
{"series": "Selective deposition: each inhibitor on amorphous InGaZnO₄ with 6.9 OH per nm²", "what_changes": "the inhibitor", "about": "These values are gathered from the members' own records, and the series may have further members that aren't given here. A pair of members is compared in the methods that have both. The methods disagree on it if two put it in opposite orders, each by more than any stated margin, and it's otherwise too close to tell if one is within that margin. Signs are counted likewise. A percentage is null where the mean size is within the margin. Agreement between methods doesn't show that they're right.", "quantities": [{"quantity": "the whole molecule's adsorption energy, in eV", "methods_and_checks": ["Plane-wave PAW DFT on slabs in the DFT code. Learned potentials proposed the structures, r²SCAN+rVV10 converged them, and any other method is a single point on those. Energies have no zero-point terms. The fastest of the searched reactions is taken for each member, by transition-state theory at 250 °C and 10 Pa, so its sort can change along the series. No rate can exceed the gas's collisions with a site. A star marks what is bound to the surface, and an amorphous face is one small patch, whose sites may not be typical. A product can fall back until its by-product leaves, or until a further step uses it up, which is assumed to take a second. An H atom that splits off an arriving molecule on a metal is assumed not to return. This method's transition states missed our check against measurements: r²SCAN+rVV10 put 18 of 19, mostly of small molecules on silicon and metals, lower against the gas than experiments do, and was off by 0.38 eV on average (76% of their mean size, or 3.7 decades in a rate at 250 °C), and rev-vdW-DF2 by 0.30 eV (59%). A second check judged r²SCAN+rVV10's mean errors by pass marks that we fixed beforehand. Its measurements are mostly of small molecules, and its desorptions mostly of weakly bound ones, near 200 K. The 55 free-energy barriers to desorption from metals were 22% off, mostly too high, which passes, but is no better than guessing one value for all (rev-vdW-DF2 was 30% off, mostly too low, and misses). Without Au and Ag r²SCAN+rVV10's error is 32%, which would miss. The 31 on bare oxides and graphite were 18% off, which passes (rev-vdW-DF2 was 29% off, and misses). The 20 prefactors of desorption were 1.5 decades off, mostly too high, which only just passes, but is no better than guessing one value for all. The 16 free-energy barriers to a first reaction on metals were 26% off, mostly too low, which misses (rev-vdW-DF2 was 26% off, mostly too low, and misses). The 14 free-energy barriers to a layer's decomposition on metals were 51% off, mostly too high, which misses, and is no better than guessing one value for all (rev-vdW-DF2 was 50% off, and misses). The worst was four times too high, in a perfect layer that left its fragments no free site, and 3 more layers gave no value. The 10 chances that a precursor reacts at a collision were 4.2 decades off, too high in 8, which misses, and is no better than guessing one value for all (rev-vdW-DF2 was 4.0 decades off, too high in 8, and misses). About half of those references are our estimates from the dose that saturates a face, whereas the calculation is for its best site. The 12 chances that H₂ or CH₄ reacts at a collision with a metal were 1.6 decades off, too high in 12, which passes (rev-vdW-DF2 was 1.0 decades off, too high in 10, and passes). The 43 full layers' densities were 27% off, which misses. On metals the outcome was right for 42 of 43 molecules that react on heating, and 18 of 27 that leave whole, which misses. Another 5 of its slowest cases hadn't ended. No rate was checked for a precursor of Mo, Ru or Hf, on a native oxide, or for any precursor on a layer. These are calculated steps on ideal slabs, and no forecast of whether or where a film grows, even where the methods agree. A rule that we built on such steps called 22 of 50 published cases of selective deposition rightly (44%), where always saying “no selectivity” gets 25."], "members": [{"member": "SiMe₃(NMe₂) [(dimethylamino)trimethylsilane]", "r²SCAN+rVV10": -1.02, "rev-vdW-DF2": -0.89, "optB88-vdW": -1.16, "HSE06-D3(BJ)": -1.07, "ωB97M-V": -1.0}]}, {"quantity": "the energy of the fastest reaction's top, from the reactants, in eV", "methods_and_checks": ["Plane-wave PAW DFT on slabs in the DFT code. Learned potentials proposed the structures, r²SCAN+rVV10 converged them, and any other method is a single point on those. Energies have no zero-point terms. The fastest of the searched reactions is taken for each member, by transition-state theory at 250 °C and 10 Pa, so its sort can change along the series. No rate can exceed the gas's collisions with a site. A star marks what is bound to the surface, and an amorphous face is one small patch, whose sites may not be typical. A product can fall back until its by-product leaves, or until a further step uses it up, which is assumed to take a second. An H atom that splits off an arriving molecule on a metal is assumed not to return. This method's transition states missed our check against measurements: r²SCAN+rVV10 put 18 of 19, mostly of small molecules on silicon and metals, lower against the gas than experiments do, and was off by 0.38 eV on average (76% of their mean size, or 3.7 decades in a rate at 250 °C), and rev-vdW-DF2 by 0.30 eV (59%). A second check judged r²SCAN+rVV10's mean errors by pass marks that we fixed beforehand. Its measurements are mostly of small molecules, and its desorptions mostly of weakly bound ones, near 200 K. The 55 free-energy barriers to desorption from metals were 22% off, mostly too high, which passes, but is no better than guessing one value for all (rev-vdW-DF2 was 30% off, mostly too low, and misses). Without Au and Ag r²SCAN+rVV10's error is 32%, which would miss. The 31 on bare oxides and graphite were 18% off, which passes (rev-vdW-DF2 was 29% off, and misses). The 20 prefactors of desorption were 1.5 decades off, mostly too high, which only just passes, but is no better than guessing one value for all. The 16 free-energy barriers to a first reaction on metals were 26% off, mostly too low, which misses (rev-vdW-DF2 was 26% off, mostly too low, and misses). The 14 free-energy barriers to a layer's decomposition on metals were 51% off, mostly too high, which misses, and is no better than guessing one value for all (rev-vdW-DF2 was 50% off, and misses). The worst was four times too high, in a perfect layer that left its fragments no free site, and 3 more layers gave no value. The 10 chances that a precursor reacts at a collision were 4.2 decades off, too high in 8, which misses, and is no better than guessing one value for all (rev-vdW-DF2 was 4.0 decades off, too high in 8, and misses). About half of those references are our estimates from the dose that saturates a face, whereas the calculation is for its best site. The 12 chances that H₂ or CH₄ reacts at a collision with a metal were 1.6 decades off, too high in 12, which passes (rev-vdW-DF2 was 1.0 decades off, too high in 10, and passes). The 43 full layers' densities were 27% off, which misses. On metals the outcome was right for 42 of 43 molecules that react on heating, and 18 of 27 that leave whole, which misses. Another 5 of its slowest cases hadn't ended. No rate was checked for a precursor of Mo, Ru or Hf, on a native oxide, or for any precursor on a layer. These are calculated steps on ideal slabs, and no forecast of whether or where a film grows, even where the methods agree. A rule that we built on such steps called 22 of 50 published cases of selective deposition rightly (44%), where always saying “no selectivity” gets 25."], "members": [{"member": "SiMe₃(NMe₂) [(dimethylamino)trimethylsilane]", "note": "O–H* + SiMe₃(NMe₂) → O–SiMe₃* + HNMe₂.", "r²SCAN+rVV10": -0.48, "rev-vdW-DF2": -0.29, "optB88-vdW": -0.51, "HSE06-D3(BJ)": -0.4}]}, {"quantity": "the fastest reaction's barrier from the bound molecule, in eV", "methods_and_checks": ["Plane-wave PAW DFT on slabs in the DFT code. Learned potentials proposed the structures, r²SCAN+rVV10 converged them, and any other method is a single point on those. Energies have no zero-point terms. The fastest of the searched reactions is taken for each member, by transition-state theory at 250 °C and 10 Pa, so its sort can change along the series. No rate can exceed the gas's collisions with a site. A star marks what is bound to the surface, and an amorphous face is one small patch, whose sites may not be typical. A product can fall back until its by-product leaves, or until a further step uses it up, which is assumed to take a second. An H atom that splits off an arriving molecule on a metal is assumed not to return. This method's transition states missed our check against measurements: r²SCAN+rVV10 put 18 of 19, mostly of small molecules on silicon and metals, lower against the gas than experiments do, and was off by 0.38 eV on average (76% of their mean size, or 3.7 decades in a rate at 250 °C), and rev-vdW-DF2 by 0.30 eV (59%). A second check judged r²SCAN+rVV10's mean errors by pass marks that we fixed beforehand. Its measurements are mostly of small molecules, and its desorptions mostly of weakly bound ones, near 200 K. The 55 free-energy barriers to desorption from metals were 22% off, mostly too high, which passes, but is no better than guessing one value for all (rev-vdW-DF2 was 30% off, mostly too low, and misses). Without Au and Ag r²SCAN+rVV10's error is 32%, which would miss. The 31 on bare oxides and graphite were 18% off, which passes (rev-vdW-DF2 was 29% off, and misses). The 20 prefactors of desorption were 1.5 decades off, mostly too high, which only just passes, but is no better than guessing one value for all. The 16 free-energy barriers to a first reaction on metals were 26% off, mostly too low, which misses (rev-vdW-DF2 was 26% off, mostly too low, and misses). The 14 free-energy barriers to a layer's decomposition on metals were 51% off, mostly too high, which misses, and is no better than guessing one value for all (rev-vdW-DF2 was 50% off, and misses). The worst was four times too high, in a perfect layer that left its fragments no free site, and 3 more layers gave no value. The 10 chances that a precursor reacts at a collision were 4.2 decades off, too high in 8, which misses, and is no better than guessing one value for all (rev-vdW-DF2 was 4.0 decades off, too high in 8, and misses). About half of those references are our estimates from the dose that saturates a face, whereas the calculation is for its best site. The 12 chances that H₂ or CH₄ reacts at a collision with a metal were 1.6 decades off, too high in 12, which passes (rev-vdW-DF2 was 1.0 decades off, too high in 10, and passes). The 43 full layers' densities were 27% off, which misses. On metals the outcome was right for 42 of 43 molecules that react on heating, and 18 of 27 that leave whole, which misses. Another 5 of its slowest cases hadn't ended. No rate was checked for a precursor of Mo, Ru or Hf, on a native oxide, or for any precursor on a layer. These are calculated steps on ideal slabs, and no forecast of whether or where a film grows, even where the methods agree. A rule that we built on such steps called 22 of 50 published cases of selective deposition rightly (44%), where always saying “no selectivity” gets 25."], "members": [{"member": "SiMe₃(NMe₂) [(dimethylamino)trimethylsilane]", "note": "O–H* + SiMe₃(NMe₂) → O–SiMe₃* + HNMe₂.", "r²SCAN+rVV10": 0.54, "rev-vdW-DF2": 0.6, "optB88-vdW": 0.65, "HSE06-D3(BJ)": 0.68}]}, {"quantity": "the fastest reaction's effective free-energy barrier G at 250 °C and 10 Pa, in eV, such that its rate for a site is (kT/h) exp(−G/kT)", "methods_and_checks": ["Plane-wave PAW DFT on slabs in the DFT code. Learned potentials proposed the structures, r²SCAN+rVV10 converged them, and any other method is a single point on those. Energies have no zero-point terms. The fastest of the searched reactions is taken for each member, by transition-state theory at 250 °C and 10 Pa, so its sort can change along the series. No rate can exceed the gas's collisions with a site. A star marks what is bound to the surface, and an amorphous face is one small patch, whose sites may not be typical. A product can fall back until its by-product leaves, or until a further step uses it up, which is assumed to take a second. An H atom that splits off an arriving molecule on a metal is assumed not to return. This method's transition states missed our check against measurements: r²SCAN+rVV10 put 18 of 19, mostly of small molecules on silicon and metals, lower against the gas than experiments do, and was off by 0.38 eV on average (76% of their mean size, or 3.7 decades in a rate at 250 °C), and rev-vdW-DF2 by 0.30 eV (59%). A second check judged r²SCAN+rVV10's mean errors by pass marks that we fixed beforehand. Its measurements are mostly of small molecules, and its desorptions mostly of weakly bound ones, near 200 K. The 55 free-energy barriers to desorption from metals were 22% off, mostly too high, which passes, but is no better than guessing one value for all (rev-vdW-DF2 was 30% off, mostly too low, and misses). Without Au and Ag r²SCAN+rVV10's error is 32%, which would miss. The 31 on bare oxides and graphite were 18% off, which passes (rev-vdW-DF2 was 29% off, and misses). The 20 prefactors of desorption were 1.5 decades off, mostly too high, which only just passes, but is no better than guessing one value for all. The 16 free-energy barriers to a first reaction on metals were 26% off, mostly too low, which misses (rev-vdW-DF2 was 26% off, mostly too low, and misses). The 14 free-energy barriers to a layer's decomposition on metals were 51% off, mostly too high, which misses, and is no better than guessing one value for all (rev-vdW-DF2 was 50% off, and misses). The worst was four times too high, in a perfect layer that left its fragments no free site, and 3 more layers gave no value. The 10 chances that a precursor reacts at a collision were 4.2 decades off, too high in 8, which misses, and is no better than guessing one value for all (rev-vdW-DF2 was 4.0 decades off, too high in 8, and misses). About half of those references are our estimates from the dose that saturates a face, whereas the calculation is for its best site. The 12 chances that H₂ or CH₄ reacts at a collision with a metal were 1.6 decades off, too high in 12, which passes (rev-vdW-DF2 was 1.0 decades off, too high in 10, and passes). The 43 full layers' densities were 27% off, which misses. On metals the outcome was right for 42 of 43 molecules that react on heating, and 18 of 27 that leave whole, which misses. Another 5 of its slowest cases hadn't ended. No rate was checked for a precursor of Mo, Ru or Hf, on a native oxide, or for any precursor on a layer. These are calculated steps on ideal slabs, and no forecast of whether or where a film grows, even where the methods agree. A rule that we built on such steps called 22 of 50 published cases of selective deposition rightly (44%), where always saying “no selectivity” gets 25."], "members": [{"member": "SiMe₃(NMe₂) [(dimethylamino)trimethylsilane]", "note": "O–H* + SiMe₃(NMe₂) → O–SiMe₃* + HNMe₂. In r²SCAN+rVV10 that rate is 10^0.7 s⁻¹.", "r²SCAN+rVV10": 1.28, "rev-vdW-DF2": 1.48, "optB88-vdW": 1.25, "HSE06-D3(BJ)": 1.36}]}]}